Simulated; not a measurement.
{"formula": "BaPt2Sb2", "space_group": "P2_1/m", "property": "orbital make-up of the electronic states", "method": {"name": "r²SCAN, with Löwdin's projections of the states", "program": "our DFT code", "known_error": "In our tests on 61 crystals, our DFT code and VASP agreed within 0.05 eV on a centre and 1 point on a share nine times in ten, but another choice of orbitals often changes a share by 10 to 60% of itself, and typically moves a centre by 0.1 eV, or by 0.3 for an early metal's d and 0.7 for a metal's p."}, "notes": ["Our DFT code projects the states on free atoms' orbitals, made orthogonal by Löwdin's method, and our own script averages over energy, so counts and shares are approximate.", "A shell's centre is the mean energy of the middle 80% of its filled states, over all its element's atoms, and its marks are the means around their 10% and 90% points. Its count includes its share of the bonds, so a formally empty shell has one too.", "Energies are from the Fermi level, and states are counted down to −12 eV, or −17 for Ba 5p, Sb 5s and Sb 5p. A shell may have gaps between its marks, so its centre is a mean and needn't be a level. Weight in a distant band can pull a mark far out, and the centre too.", "Densities of states are of both spins, and are converged to about 5%, except beside narrow peaks and in dips. Those at the Fermi level are averaged over about 0.1 eV, so beside a steep edge they take in its tail.", "The rest of the states lies in shells that aren't named, such as most elements' outer s, or in no orbital, as between the atoms. Most metals' empty p shells aren't projected on, so their neighbours' counts and shares take in part of that weight.", "The empty d shell of Ba is projected on for the shares, and not for the counts.", "The d shell of Ba is wide enough to take in part of the neighbours' states, so its weight at the Fermi level can be too high.", "These states are calculated without spin–orbit coupling, which would split Ba 5p, Pt 5d and Sb 5p."], "structure": {"cell": {"a": 4.845, "b": 4.772, "c": 10.535, "beta": 91.45}, "sites": [["Ba", "2e", 0.2439, 0.25, 0.246], ["Pt", "2e", 0.2542, 0.25, 0.6191], ["Pt", "2e", 0.8054, 0.25, 0.0026], ["Sb", "2e", 0.2877, 0.25, 0.8801], ["Sb", "2e", 0.7495, 0.25, 0.5006]], "relaxed_in": "r²SCAN", "starting_structure": "a calculated one from the Open Quantum Materials Database"}, "values": {"filled_shells": {"Ba 5p": {"electrons_per_atom": 6.0, "centre_eV": -13.52, "lower_mark_eV": -13.7, "upper_mark_eV": -12.5}, "Pt 5d": {"electrons_per_atom": 9.2, "centre_eV": -3.41, "lower_mark_eV": -5.1, "upper_mark_eV": -1.6}, "Sb 5s": {"electrons_per_atom": 1.7, "centre_eV": -9.77, "lower_mark_eV": -11.5, "upper_mark_eV": -3.4}, "Sb 5p": {"electrons_per_atom": 3.6, "centre_eV": -3.67, "lower_mark_eV": -6.5, "upper_mark_eV": -0.7}}, "states_at_the_fermi_level_per_eV_per_atom": 0.54, "mean_states_per_eV_per_atom_in_ranges_from_the_fermi_level": {"−1.5 to 0 eV": 0.52, "−0.3 to 0 eV": 0.53, "0 to 0.3 eV": 0.52, "0 to 1.5 eV": 0.35}, "shares_at_the_fermi_level_percent": {"Sb 5p": 39, "Pt 5d": 30, "Ba 5d": 17, "Sb 5s": 5, "the rest": 10}, "states_at_the_fermi_level_per_eV_per_atom_of_its_element": {"Ba 5d": 0.46, "Pt 5d": 0.4, "Sb 5s": 0.066, "Sb 5p": 0.52}}, "ground_state": {"method": "r²SCAN", "program": "our DFT code", "energy_above_hull_meV_per_atom": 0, "magnetic_order": "none"}, "notes_on_the_results": {"notes": ["Within 1.5 eV of the Fermi level the density of states, per eV and atom and averaged over about 0.1 eV, is highest (0.68) at the lower end of that range. Within 1.5 eV of the Fermi level it is lowest (0.23) at the upper end of that range."]}, "run_times": {"this_property": ["Our DFT code, r²SCAN single point with density of states, 2 runs (10 atoms, 256 k-points, 1,372-point k-mesh for the density of states): 36 to 94 s each on 16 vCPUs.", "Of these, the runs added for the analysis of the shells (methods run: r²SCAN) used 9.6 vCPU-minutes.", "Of these, the runs added for the analysis of the Fermi level (methods run: r²SCAN) used 25 vCPU-minutes.", "A calculation may also rest on runs that weren't added for it."]}}